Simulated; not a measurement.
{"formula": "Ba2ScO3F", "space_group": "I4mm", "property": "point defect", "of": {"defect": "N on O's site", "site": ["O", "2a", 0, 0, 0.4764]}, "method": {"name": "r²SCAN supercell at one k-point, searched from several starting structures in PBEsol, relaxed in VASP, given its energies by single points in our DFT code, corrected for its size, and set against HSE06's band edges", "program": "VASP 6.6.1 for the supercells' structures, with our DFT code for their energies, our DFT code for the band edges and the permittivity, and pydefect 0.10.1 for the correction", "known_error": "Twenty-four acceptors' levels were 0.26 eV from measured ones on average, and mostly too deep; formation energies were 0.5 eV off for Schottky and Frenkel pairs, nearly all in halides, and a like calculation of neutral oxygen vacancies was 0.8 eV off. All those tests but the oxygen vacancies' had VASP's energies for the supercells, and not our DFT code's. The cells weren't relaxed again in our DFT code, which would usually change the energies only slightly. A capture's relaxation and emission peak are more sensitive to that."}, "notes": ["Each charge's spin was chosen at a k-point that splits degenerate levels, and in PBEsol unless another came close there, so a higher one may be the true one. Only the nearest neighbours are listed, so longer bonds may be left out. HSE06 often makes so wide a gap too narrow, by a few tenths of an eV or, in the widest, by over 2 eV, so levels may lie further from one edge or both than is given, and one just inside the true gap may be missed. The edges' error also passes into the formation energies of charged states, and of those with a shallow or localised carrier.", "The remaining notes are on the crystal's structure and ground state.", "The gap in r²SCAN is typically 20 to 30% too narrow, by our tests."], "caution": "Some of these results are doubtful; see the notes after them.", "structure": {"cell": {"a": 4.148, "c": 13.523}, "sites": [["Ba", "2a", 0, 0, 0], ["Ba", "2a", 0, 0, 0.275], ["Sc", "2a", 0, 0, 0.6258], ["O", "2a", 0, 0, 0.4764], ["O", "4b", 0, 0.5, 0.1447], ["F", "2a", 0, 0, 0.8036]], "relaxed_in": "r²SCAN", "starting_structure": "a calculated one from the Materials Project"}, "values": {"host_band_gap_eV": 5.04, "stable_charges": [1, 0, -1], "transition_levels": [{"charges": "+1/0", "above_valence_band_eV": null, "below_conduction_band_eV": null}, {"charges": "0/-1", "above_valence_band_eV": 2.34, "below_conduction_band_eV": 2.7}], "formation_energy_with_fermi_level_at_valence_band_top_eV": {"+1": null, "0": 1.83, "-1": 4.17}, "formation_energy_with_fermi_level_in_mid_gap_eV": 1.65, "growth_for_these_energies": {"favours_the_defect": "most", "chemical_potentials_from_elements_at_0_K_eV": {"N": -1.03, "O": -4.62}, "in_equilibrium_with": ["N₂ gas at 1000 K and 1 bar", "solid BaO from the Materials Project", "solid BaF₂ from the Materials Project", "solid ScN from the Materials Project"]}, "unpaired_electrons": {"+1": null, "0": 1, "-1": 0}, "capture_of_a_carrier": {"charge_before": 0, "captures": "electron", "zero_phonon_line_eV": 2.7, "relaxation_energy_eV": null, "mean_phonon_energy_meV": null, "huang_rhys_factor": null, "classical_barrier_to_nonradiative_capture_eV": null, "emission_peak_if_radiative_eV": null, "emission_width_at_300_K_eV": null}}, "ground_state": {"method": "r²SCAN", "program": "our DFT code", "energy_above_hull_meV_per_atom": 0, "magnetic_order": "none"}, "notes_on_the_results": {"notes": ["Charges from +1 to −1 were calculated, in a supercell of 63 atoms whose images lie 11.1 Å apart. There, at one mean-value k-point, away from Γ, VASP relaxed ten defect structures with PBEsol, and then, with r²SCAN, the best at each charge that the defect held. A relaxation stops, often at its first step in the second functional, once it is predicted to gain under 4 meV more in the first or 8 meV in the second, and that gain is counted. One that runs out of steps may have up to 50 meV left. The size correction (after Kumagai and Oba) uses a static permittivity of 12 to 21 by axis. Of two sites it is on the one that is lowest at a charge of −1, by 0.06 eV in PBEsol. Its other charges were started only there, and on another site its levels may differ.", "Aligned by the mean electrostatic potential, HSE06's valence-band top lies 0.72 eV below r²SCAN's, and its conduction-band bottom 0.35 eV above r²SCAN's, whose gap is 3.97 eV with the supercell's settings. Unless it is said below, a deep level stays put while those edges move, so its depth changes by that edge's shift.", "The formation energies and levels are from single points in our DFT code with r²SCAN, at the same k-point, on the structures that VASP relaxed: the perfect cell's and the defect's at charges of +1, 0 and −1. The elements' energies are our DFT code's too, as the chemical potentials are. The structures, the spins, the orbitals that decide which states count and the relaxation that follows a capture are VASP's. So are r²SCAN's own gap and band edges above.", "At a charge of −1, it has 1 Sc at 2.04 Å and 5 Ba at 2.68 to 2.88 Å, where O had 1 Sc at 2.02 Å and 5 Ba at 2.72 to 2.95 Å. At a charge of 0, with one unpaired electron and 83% of the atoms' spin on one N, it has 1 Sc at 2.16 Å and 5 Ba at 2.78 to 2.96 Å, where O had 1 Sc at 2.02 Å and 5 Ba at 2.72 to 2.95 Å. At a charge of +1, with two unpaired electrons and 78% of the atoms' spin on one N, it has 1 Sc at 2.24 Å and 5 Ba at 2.85 to 3.03 Å, where O had 1 Sc at 2.02 Å and 5 Ba at 2.72 to 2.95 Å.", "At a charge of 0 the defect can capture an electron from the conduction-band bottom, which frees 2.70 eV. The energy that the atoms then give to phonons is too sensitive to the small forces that were left on the initial structure, so it isn't given, and nor is what follows from it. Any error in HSE06's gap passes into these energies.", "F₂, N₂ and O₂ are taken as no richer than at 1000 K and 1 bar, and all else is at 0 K. With the Fermi level less than 0.87 eV below the conduction-band bottom its energy is below zero, so it would form until it had pushed the Fermi level back.", "Another form of this crystal is 4 meV per atom lower, so this one may be unstable to a distortion that this supercell can't hold.", "With two or more holes, this defect may have a lower structure than the search found, since the atoms around it can then bond or move in more ways than were tried. So the values that this is likeliest to change aren't given, and the others are for the structures that were found."]}, "run_times": {"this_property": ["Our DFT code, r²SCAN single point (7 atoms, 72 k-points): 5 s on 4 vCPUs (Intel Xeon).", "Our DFT code, HSE06 single point with band energies (7 atoms, 75 k-points, bands at 2 k-points): 17 s on 16 vCPUs (Intel Xeon).", "Our DFT code, r²SCAN single point with band energies (7 atoms, 147 k-points, bands at 4 k-points): 5 s on 4 vCPUs (Intel Xeon).", "Our DFT code, r²SCAN DFPT Γ-point phonons, permittivity and Born charges with their ground state (7 atoms, 72 k-points, further k-points of its own for the field's response): 31 s on 4 vCPUs (AMD EPYC).", "pydefect, finite-size charge corrections, 11 runs: 2 to 3 s each on 4 vCPUs (AMD EPYC), summing to 25 s.", "Our DFT code, r²SCAN single point, 4 runs (63 atoms, 1 k-point): from 29 s (charged cell) to 87 s (spin-polarised) on 4 vCPUs (Intel Xeon), summing to 3.8 min.", "Its runs, timed or not, include those on the perfect crystal, and any on an element, but not those behind its hull of competing phases."]}}